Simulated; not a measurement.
{"formula": "Y6CuTe5", "space_group": "C2/m", "property": "plasma frequency and Fermi velocity", "method": {"name": "r²SCAN+rVV10", "program": "The DFT code and BoltzTraP2 26.3.1", "known_error": "In our tests on 28 metals, its plasma frequencies missed the measured ones by 13% in the median and were mostly too high, most of all in the magnets Fe and FeSn, at 1.7 and 2.6 times the measured."}, "notes": ["BoltzTraP2 interpolated the bands from 464 irreducible k-points. The sums over the Fermi surface are at 300 K, without spin–orbit coupling. The plasma frequency is Drude's, unscreened. All electrons are taken to have one mean free path λ, which isn't calculated. Correlations that make electrons heavier are left out."], "values": {"plasma_frequency_eV": 2.33, "rms_fermi_velocity_1e5_m_per_s": 4.55, "resistivity_times_mean_free_path_1e-16_ohm_m2": 42.1, "lowest_plasma_frequency_eV": 2.2, "highest_plasma_frequency_eV": 2.39, "resistivity_times_mean_free_path_along_best_axis_1e-16_ohm_m2": 39.4, "resistivity_times_mean_free_path_along_worst_axis_1e-16_ohm_m2": 47.2}, "structure": {"cell": {"a": 7.5, "b": 12.925, "c": 7.464, "beta": 109.39}, "sites": [["Y", "4i", 0.2208, 0, 0.7642], ["Y", "8j", 0.2246, 0.1502, 0.2261], ["Cu", "2a", 0, 0, 0], ["Te", "2d", 0, 0.5, 0.5], ["Te", "4g", 0, 0.3357, 0], ["Te", "4h", 0, 0.1796, 0.5]], "relaxed_in": "r²SCAN+rVV10", "starting_structure": "a calculated one from the Alexandria database"}, "ground_state": {"method": "r²SCAN+rVV10", "program": "dft", "energy_above_hull_meV_per_atom": 0, "magnetic_order": "none"}, "notes_on_the_results": {"notes": ["The plasma frequency is 2.20 eV at 7° from the normal to the ab plane and 2.39 across that direction, with a root mean square of 2.33. On their own k-mesh, these sums have 0.29 states per eV and atom at the Fermi level.", "The resistivity times λ is 39.4 × 10⁻¹⁶ Ω m² at 4° from a, 40.6 along b and 47.2 at 4° from the normal to the ab plane, with a harmonic mean of 42.1."]}, "run_times": {"this_property": ["r²SCAN+rVV10 single point with band energies, 5 runs (12 atoms, 135 k-points): from 16 s (bands at 77 k-points) to 40 s (bands at 320 k-points) on 16 vCPUs (AMD EPYC), summing to 2.4 min.", "BoltzTraP2, band interpolation and Boltzmann transport, 3 runs (12 atoms): from 3 s (6 bands, 77 irreducible k-points) to 4 s (7 bands, 183 irreducible k-points) on 4 vCPUs (AMD EPYC), summing to 10 s.", "Together these used 39 vCPU-minutes."]}}